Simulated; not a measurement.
{"material": "amorphous In₄₄Ga₃₀Zr₂₆ oxide", "nominal_atomic_percent": {"Ga": 11.41, "In": 16.73, "O": 61.98, "Zr": 9.89}, "how_its_cells_were_made": "The learned potential PET-MAD-S 1.6 cooled 6 melts of about 100 atoms (starting temperature 3600 to 4000 K) at 79 to 250 K/ps, with its pressure corrected to DFT's, to 45% of their starting temperature, and then to 300 K in a few ps. VASP, in r²SCAN+rVV10 without spin, then relaxed each glass's atoms and volume at 0 K. Springs kept the hot anions from pairing. So fast a quench leaves more disorder than a real glass has, and the composition may really crystallise or unmix.", "cell": "Number 2 of 6. One cell's values scatter about the glass's.", "atoms_in_the_cell": {"Ga": 12, "In": 16, "O": 62, "Zr": 10}, "structure": {"method": "A learned potential's quench, last relaxed in r²SCAN+rVV10 by our DFT code.", "cubic_cell_side_angstrom": 10.778, "positions_angstrom": {"Ga": [[6.98, 8.47, 4.36], [9.99, 8.41, 9.65], [6.78, 0.05, 2.73], [7.23, 8.72, 0.37], [3.47, 5.09, 2.99], [9.4, 10.78, 0.57], [0.45, 5.35, 9.56], [6.54, 4.23, 0.34], [5.61, 6.5, 1.22], [4.09, 2.9, 5.39], [2.11, 7.61, 4.34], [8.83, 4.6, 6.09]], "In": [[6.19, 2.0, 7.46], [0.59, 10.56, 7.65], [1.79, 7.65, 8.0], [1.85, 5.16, 5.99], [9.2, 2.75, 9.41], [4.22, 9.28, 9.27], [2.07, 7.27, 0.88], [9.82, 7.77, 5.99], [7.02, 9.61, 7.68], [4.11, 10.1, 5.59], [6.9, 3.38, 3.34], [2.04, 3.43, 0.25], [4.27, 9.08, 2.57], [0.15, 2.49, 6.23], [1.6, 10.37, 10.78], [3.07, 1.71, 8.17]], "O": [[7.57, 10.66, 0.93], [3.25, 10.71, 3.56], [4.22, 1.27, 6.4], [4.37, 4.69, 4.53], [10.66, 10.57, 2.0], [1.87, 5.77, 3.8], [7.8, 1.38, 3.53], [8.21, 8.41, 8.86], [9.72, 0.58, 6.73], [3.68, 5.93, 6.78], [9.15, 8.71, 0.67], [8.68, 6.22, 6.94], [10.36, 1.43, 4.42], [7.08, 0.52, 6.4], [10.55, 4.54, 5.24], [6.0, 5.93, 7.99], [2.03, 5.52, 10.58], [1.03, 8.3, 10.16], [5.04, 5.21, 10.57], [1.04, 1.78, 7.97], [0.62, 3.88, 1.97], [5.16, 0.31, 1.68], [2.47, 10.31, 8.77], [2.63, 1.37, 0.44], [7.21, 4.2, 5.3], [8.14, 9.43, 3.24], [10.29, 9.53, 4.61], [4.88, 1.15, 9.06], [9.5, 1.86, 0.65], [6.13, 9.68, 9.9], [9.81, 6.47, 9.59], [5.8, 9.9, 4.11], [10.4, 10.48, 9.81], [6.35, 6.89, 4.75], [2.24, 3.15, 5.73], [1.41, 5.59, 8.01], [3.84, 6.65, 2.01], [5.07, 3.63, 6.93], [3.22, 9.12, 0.7], [1.58, 1.67, 2.94], [1.38, 8.7, 3.04], [3.41, 3.64, 1.91], [6.34, 2.57, 1.04], [6.06, 8.24, 1.83], [3.21, 3.53, 9.18], [7.84, 4.39, 9.83], [0.19, 3.62, 9.93], [1.21, 7.29, 5.91], [9.56, 6.98, 4.0], [9.06, 3.83, 3.01], [8.04, 8.96, 5.89], [10.7, 8.58, 7.78], [6.52, 5.06, 2.03], [5.01, 9.24, 7.29], [1.87, 10.38, 5.86], [0.11, 6.78, 1.79], [9.27, 3.3, 7.32], [3.77, 8.24, 4.5], [4.97, 2.28, 3.81], [3.48, 7.35, 9.16], [6.94, 6.95, 10.64], [7.5, 1.56, 9.16]], "Zr": [[7.81, 6.27, 8.92], [8.71, 0.15, 5.11], [10.52, 5.29, 3.15], [5.6, 5.58, 5.96], [6.12, 0.99, 10.61], [3.59, 1.63, 2.38], [1.19, 10.7, 3.98], [3.97, 5.35, 8.8], [10.31, 2.27, 2.45], [10.02, 8.49, 2.65]]}}, "density": {"method": "The volume that VASP's r²SCAN+rVV10 gave after the learned potential's quench.", "known_error": "It was 4% from the measured density (root mean square) in 45 oxide glasses and dense films.", "g_per_cm3": 6.07}, "thermal_conductivity": {"method": "Calculated by the harmonic theory of Allen and Feldman, in r²SCAN+rVV10 without spin, by our plane-wave PAW DFT code. That relaxed the cell's atoms again at its volume, to 0.003 eV/Å, and found its force constants by perturbation theory, at 500 eV and Γ. They were interpolated to 4×4×4 wavevectors, with the long-ranged forces of the Born charges. A mode's diffusivity sums its couplings to the others by the heat flux, and we gave that sum's delta function a Gaussian's standard deviation of 1.1 meV, which is four spacings of the lower half of the modes. The modes have Bose–Einstein statistics, and the structure is frozen at every temperature. Anharmonicity, the long free paths of sound waves, any electrons' heat and a film's interfaces are left out.", "known_error": "It usually reads low, and it failed its check on films. For about 55 bulk oxide glasses at room temperature, it gave a median 0.8 of the measured value, and 0.65 to 1.1 for eight in ten. About a quarter of those were measured as diffusivities, which we multiplied by our own heat capacities. For 19 oxide and nitride films the median was 0.8 too, but that range was 0.5 to 1.6, and it predicted the changes between one laboratory's films no better than assuming none. In–Zn and In–Ga–Zn oxides read 0.45 to 0.75, and no oxide of Hf or Zr could be checked. Other temperatures are nearly unchecked, and the cold values can be much lower still, as Si₃N₄'s was at 100 K.", "at_300_k_w_per_m_k": 0.877, "along_x_y_and_z_at_300_k_w_per_m_k": [0.901, 0.924, 0.805], "by_temperature_w_per_m_k": {"100 K": 0.458, "150 K": 0.624, "200 K": 0.74, "250 K": 0.82, "300 K": 0.877, "400 K": 0.945, "500 K": 0.983, "600 K": 1.0}}, "dielectric_response": {"method": "Perturbation theory in r²SCAN+rVV10 by our DFT code, on a shifted 2×2×2 mesh, with the ions' part from the harmonic modes at Γ. One soft mode can dominate that part in a cell.", "known_error": "These weren't themselves checked against measurements. In 356 oxide cells both constants were a median 2% above those of a method in VASP, whose static constant erred by about 25% against measured oxides. That one was 1.6 to 1.8 times too high for five of nine films with much La or Zr, and only 0.4 to 0.6 of the four highest measured constants, those of Nb₂O₅, SrTa₂O₆, LaLuO₃ and a bismuth borate.", "electronic_dielectric_constant": 4.26, "static_dielectric_constant": 17.4, "mean_born_charges_e": {"Ga": 3.03, "In": 3.38, "O": -2.26, "Zr": 4.95}}, "notes_on_the_results": {"remarks": ["1 of the 6 melts showed Bragg peaks at first, and ended amorphous only when cooled again, faster."]}, "run_times": ["r²SCAN+rVV10 relaxation, perturbation theory with a field and Allen–Feldman sums in our DFT code (100 atoms): 582 s on 16 vCPUs (AMD EPYC)."]}